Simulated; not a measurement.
{"formula": "ZnInGaTeSe3", "space_group": "P1", "property": "lattice thermal conductivity", "of": {"temperature_K": 300}, "method": {"name": "the phonons' Boltzmann equation with three-phonon, four-phonon and isotope scattering, and wave-like tunnelling between branches, on forces from r²SCAN+rVV10", "program": "The DFT code, phono3py 4.13 and FourPhonon 1.3, with our own scripts for the force constants", "known_error": "In our test of r²SCAN near 300 K on 44 crystals that are bonded in three dimensions, it lay typically 13% above single crystals' measured values and 50% above polycrystals', and one in ten was off by a factor of 2."}, "notes": ["In and Ga are ordered here on sites with like surroundings, over which a real sample may mix them at random. The conductivity is the ordered model's. Scattering by disorder is left out, so the disordered alloy's may be several times lower, above all where it mixes unlike masses.", "The conductivity is a mean over directions, for the perfect lattice as it is at 0 K, whether or not that survives to this temperature.", "The force constants were fitted to the forces in 296 randomly displaced supercells, with Born charges found by perturbation theory with r²SCAN.", "The strongest bonds set the cubic forces' share, which says little of a loosely held atom.", "The carriers' medians are weighted by the heat that each mode carries, and that of the free path needn't be the product of the other two. These medians follow whichever modes still carry the heat, so more scattering can raise them.", "Branches are counted from the lowest at each wavevector.", "The phonons' mesh has 1,859 wavevectors, and a listed mode's share of the heat is that of all its equivalent wavevectors together. The modes nearest Γ also stand for the longer waves that the mesh misses, so their shares, and those of the lowest frequencies, depend on the mesh.", "Tunnelling between branches is in the conductivity, and is left out of the shares of the heat and of the medians.", "The grains' walls are taken to scatter every phonon. The values by axis within one grain include tunnelling.", "An element's sites are numbered in the order in which the structure lists them.", "Wavevectors q are in the reciprocal axes of the conventional cell.", "The values leave out spin–orbit coupling.", "The remaining notes are on the crystal's structure and ground state.", "The gap in r²SCAN+rVV10 is typically 20 to 30% too narrow, by our tests.", "With spin–orbit coupling a gap in r²SCAN+rVV10 is usually too narrow, so it needn't be nearer the real one than the gap without."], "structure": {"cell": {"a": 5.818, "b": 5.825, "c": 6.868, "alpha": 113.88, "beta": 113.8, "gamma": 91.31}, "sites": [["Zn", "1a", 0, 0, 0], ["In", "1a", 0.4862, 0.5177, 0.0031], ["Ga", "1a", 0.2585, 0.7765, 0.5142], ["Te", "1a", 0.8811, 0.3746, 0.2923], ["Se", "1a", 0.0983, 0.1192, 0.7326], ["Se", "1a", 0.3786, 0.9176, 0.2747], ["Se", "1a", 0.6223, 0.636, 0.7316]], "relaxed_in": "r²SCAN+rVV10", "starting_structure": "a calculated one from the Open Quantum Materials Database"}, "values": {"conductivity_W_per_m_K": 5.5, "conductivity_by_axis_W_per_m_K": {"a": 4.9, "b": 5.1, "c": 6.4}, "principal_conductivities_W_per_m_K": [4.9, 5.1, 6.6], "isotopically_pure_conductivity_W_per_m_K": 5.6, "conductivity_in_100_nm_grains_W_per_m_K": 2.8, "conductivity_by_axis_within_one_100_nm_grain_W_per_m_K": {"a": 2.5, "b": 2.6, "c": 3.3}, "frequency_below_which_heat_is_carried_in_100_nm_grains_cm-1": {"50%": 42, "90%": 75}, "percent_of_heat_by_the_lowest_three_branches_in_100_nm_grains": 80, "lattice_thermal_diffusivity_mm2_per_s": 3.8, "isochoric_heat_capacity_MJ_per_m3_K": 1.46, "heat_carriers": {"median_free_path_nm": 89, "median_speed_km_per_s": 1.9, "median_lifetime_ps": 42, "percent_of_heat_capacity_that_carries_half_the_heat": 1.1}, "frequency_below_which_heat_is_carried_cm-1": {"50%": 33, "90%": 61}, "percent_of_heat_by_frequency_cm-1": {"0 to 10": 6, "10 to 20": 18, "20 to 30": 19, "30 to 40": 21, "40 to 50": 18, "50 to 60": 8, "60 to 70": 4, "70 to 80": 3, "over 80": 4}, "percent_of_heat_by_branch": {"1": 35, "2": 29, "3": 25, "4": 2, "5": 2, "6": 2, "7 to 21": 5}, "modes_that_carry_the_most_heat": [{"branch": 1, "at": "q = (0, 1/13, 0)", "equivalent_wavevectors": 2, "frequency_cm-1": 9, "speed_km_per_s": 2.6, "lifetime_ps": 380, "percent_of_heat": 1.9}, {"branch": 1, "at": "q = (1/13, 0, 0)", "equivalent_wavevectors": 2, "frequency_cm-1": 8, "speed_km_per_s": 2.5, "lifetime_ps": 360, "percent_of_heat": 1.7}, {"branch": 3, "at": "q = (0, 1/13, 0)", "equivalent_wavevectors": 2, "frequency_cm-1": 17, "speed_km_per_s": 3.4, "lifetime_ps": 150, "percent_of_heat": 1.4}, {"branch": 3, "at": "q = (1/13, 0, 0)", "equivalent_wavevectors": 2, "frequency_cm-1": 17, "speed_km_per_s": 3.4, "lifetime_ps": 150, "percent_of_heat": 1.4}, {"branch": 3, "at": "q = (0, 0, 1/11)", "equivalent_wavevectors": 2, "frequency_cm-1": 18, "speed_km_per_s": 3.4, "lifetime_ps": 140, "percent_of_heat": 1.2}, {"branch": 1, "at": "q = (1/13, 0, −1/11)", "equivalent_wavevectors": 2, "frequency_cm-1": 8, "speed_km_per_s": 1.9, "lifetime_ps": 400, "percent_of_heat": 1.1}, {"branch": 3, "at": "q = (1/13, 0, −1/11)", "equivalent_wavevectors": 2, "frequency_cm-1": 21, "speed_km_per_s": 3.8, "lifetime_ps": 96, "percent_of_heat": 1.1}, {"branch": 3, "at": "q = (0, 1/13, −1/11)", "equivalent_wavevectors": 2, "frequency_cm-1": 21, "speed_km_per_s": 3.8, "lifetime_ps": 90, "percent_of_heat": 1.1}], "heat_capacity_weighted_anharmonic_linewidth_percent_of_frequency": 0.96, "cubic_forces_at_classical_thermal_displacements_percent_of_harmonic": 19, "four_phonon_percent_of_heat_carrying_phonons_scattering": 9, "tunnelling_percent_of_conductivity": 1}, "ground_state": {"method": "r²SCAN+rVV10", "program": "dft", "energy_above_hull_meV_per_atom": 19, "magnetic_order": "none"}, "notes_on_the_results": {"notes": ["The direction of the lowest principal value lies 13° from a.", "The conductivity would be 10% higher without four-phonon scattering, and unchanged in the relaxation-time approximation.", "Our own correction for the longest sound waves, which phono3py's mesh samples poorly, gives 10% of the conductivity.", "By the fitted force constants, the lowest optical mode at Γ is 64 cm⁻¹, with 32% of its kinetic energy on Te, 28% on Se (16% on Se2), 23% on In and 10% on Zn; and the lowest mode of the waves that double the cell, at q = (1/2, 0, 1/2), is 37 cm⁻¹, with 32% of its kinetic energy on Se (15% on Se3 and 11% on Se1), 24% on Te, 21% on In and 15% on Ga. Under 40 cm⁻¹ the fit can be off by tens of cm⁻¹, and can hide a weak instability. A mode can be low because its atoms are heavy, so these shares needn't show which atom is held most loosely.", "A separate calculation of its harmonic spectrum, by frozen waves, found no imaginary mode at its own wavevectors."]}, "run_times": {"this_property": ["Drawing of randomly displaced supercells: 2 s on 4 vCPUs (AMD EPYC).", "r²SCAN+rVV10 single point, 208 runs: from 7 s (28 atoms, 9 k-points) to 19 s (35 atoms, 16 k-points) on 16 vCPUs (AMD EPYC), summing to 39 min.", "r²SCAN+rVV10 single point, 92 runs: from 16 s (21 atoms, 9 k-points) to 31 s (28 atoms, 2×2×2 k-mesh) on 4 vCPUs (AMD EPYC), summing to 34 min.", "r²SCAN DFPT permittivity and Born charges with their ground state (7 atoms, 96 k-points, 294-point k-mesh for the density and further k-points of its own for the field's response): 1.9 min on 16 vCPUs (AMD EPYC).", "phono3py and FourPhonon, phonon Boltzmann transport with three-phonon scattering and randomly sampled four-phonon processes, after a fit of force constants to given forces (7 atoms, 1,859 three-phonon q-points): 11 min on 16 vCPUs (Intel Xeon).", "Together these used 16 vCPU-hours."]}}